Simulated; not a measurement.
{"formula": "Li6NI3", "space_group": "I4/m", "property": "orbital make-up of the electronic states", "method": {"name": "r²SCAN, with Löwdin's projections of the states", "program": "our DFT code", "known_error": "In our tests on 61 crystals, our DFT code and VASP agreed within 0.05 eV on a centre and 1 point on a share nine times in ten, but another choice of orbitals often changes a share by 10 to 60% of itself, and typically moves a centre by 0.1 eV, or by 0.3 for an early metal's d and 0.7 for a metal's p."}, "notes": ["Our DFT code projects the states on free atoms' orbitals, made orthogonal by Löwdin's method, and our own script averages over energy, so counts and shares are approximate.", "A shell's centre is the mean energy of the middle 80% of its filled states, over all its element's atoms, and its marks are the means around their 10% and 90% points. Its count includes its share of the bonds, so a formally empty shell has one too.", "What a shell has below the lowest energy that is counted, as in the 2s bands of N, O and F, is left out, so its count can be short.", "Energies are from the valence-band top, and states are counted down to −12 eV. A shell may have gaps between its marks, so its centre is a mean and needn't be a level. Weight in a distant band can pull a mark far out, and the centre too.", "The shares of the highest filled and the lowest empty state are means over any states that are degenerate with them. Those within 0.3 eV can differ, since a flatter band nearby can outweigh that state.", "These states are calculated without spin–orbit coupling, which would split I 5p.", "The remaining notes are on the crystal's structure and ground state.", "The gap in r²SCAN is typically 20 to 30% too narrow, by our tests."], "caution": "Some of these results are doubtful; see the notes after them.", "structure": {"cell": {"a": 6.713, "c": 9.568}, "sites": [["Li", "4e", 0, 0, 0.2007], ["Li", "8h", 0.1163, 0.2629, 0], ["N", "2a", 0, 0, 0], ["I", "2b", 0, 0, 0.5], ["I", "4d", 0, 0.5, 0.25]], "relaxed_in": "r²SCAN", "starting_structure": "a calculated one from the Materials Project"}, "values": {"filled_shells": {"N 2p": {"electrons_per_atom": 5.1, "centre_eV": -0.21, "lower_mark_eV": -0.6, "upper_mark_eV": -0.1}, "I 5p": {"electrons_per_atom": 5.6, "centre_eV": -2.76, "lower_mark_eV": -3.8, "upper_mark_eV": -1.9}}, "shares_within_0.3_eV_of_the_valence_band_top_percent": {"N 2p": 80, "I 5p": 8, "the rest": 12}, "shares_within_0.3_eV_of_the_conduction_band_bottom_percent": {"I 5p": 1, "N 2p": 1, "the rest": 97}, "shares_of_the_highest_filled_state_percent": {"N 2p": 77, "I 5p": 14, "the rest": 9}, "shares_of_the_lowest_empty_state_percent": {"the rest": 100}}, "ground_state": {"method": "r²SCAN", "program": "our DFT code", "energy_above_hull_meV_per_atom": 15, "magnetic_order": "none"}, "notes_on_the_results": {"notes": ["The rest of the states lies in shells that aren't named, such as most elements' outer s, or in no orbital, as between the atoms. At the conduction-band bottom it is so large that the named shells are a poor description. Most metals' empty p shells aren't projected on, so their neighbours' counts and shares take in part of that weight.", "The remaining notes are on the crystal's structure and ground state.", "The crystal's relaxation began in space group Cm with 10 atoms in the primitive cell, and ended within 0.03 Å of the higher symmetry of space group I4/m.", "The competing phase LiI in space group P6_3mc has its ions in tetrahedra, and isn't the usual form, which is rock salt."]}, "run_times": {"this_property": ["Our DFT code, r²SCAN single point with density of states (10 atoms, 6×6×6 k-mesh, 12×12×12 k-mesh for the density of states): 59 s on 16 vCPUs (Intel Xeon)."]}}